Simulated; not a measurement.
{"step": "Al(C2H5)Cl* → AlCl* + C2H5*", "face": "NiAl(100)", "about": "Part of a network of reactions for the thermal atomic layer deposition of NiAl on itself. The slab was cut from the crystal at rev-vdW-DF2's lattice (a = 2.881 Å), and is 8.6 Å thick, with its lowest 57% of atoms held and Al outermost. In rev-vdW-DF2 its surface energy is 26% above that of the lowest face that was tried, (110), at chemical potentials midway between those of the film's equilibria with its two neighbouring solids. In rev-vdW-DF2's tests of this slab with Cl, CO and an adatom, a finer k-mesh than the energies' moved an energy of adsorption by up to 0.02 eV (1.4%), a wider cell (where the site was the same) by 0.007 eV (0.4%), and more held layers by 0.03 eV (1.9%), where the percentages are of those energies' mean size.", "method": "Plane-wave PAW DFT in our DFT code. rev-vdW-DF2 made the structures and vibrations, from starts that learned potentials proposed, and r²SCAN+rVV10, optB88-vdW and RPBE are single points on those structures. optB88-vdW is close kin to rev-vdW-DF2, so their agreement shows little, and RPBE has no dispersion, so it binds large fragments too weakly. A star marks what is adsorbed. Each fragment is alone in its cell on a clean face, where a film that grows is crowded and rough. Energies are electronic, with no zero-point energy unless they say so. The slab is Al48Ni36, with its lowest 48 atoms held, in a cell of 1.00 nm² by 25 Å, with a dipole correction. Its k-mesh is 2×2 shifted for structures and 3×3 shifted for energies, which are extrapolated from a Gaussian smearing of 0.2 eV. Each energy had a search for lower electronic states. rev-vdW-DF2's also tested for a magnet, and the other methods have spin only where it found one. Wavenumbers are with the slab held still, so by the reduced mass the stretch of a bond to one of its atoms is too low, by up to about half where that atom is much the lighter. Reactants and products are each at their lowest found, and apart, from runs that aren't among those timed here. Atoms count as bonded within 1.22 times the sum of their covalent radii plus 0.1 Å, and hollows of different stacking aren't told apart.", "search": "The learned potential PET-MAD began 18 scans and 40 guesses with the bonds half made, and refined the lowest, which it also tried at 24 other places. Another learned potential climbed from 32 copies of the lowest tops. DFT tried 2 of the lowest paths, and a lower one may exist. Moves between sites and conformers are taken to be faster than the step. One calculator jumped between all these structures, which is the likely cause of any warning on its trajectory's energy.", "known_errors": ["Against 15 barriers of small molecules on Ru, Rh, Ir and NiAl, derived from measurements (three are those of functionals that match molecular beams, one of them RPBE), the mean absolute error was 0.41 eV (46% of the mean size) in rev-vdW-DF2, 0.50 (55%) in r²SCAN+rVV10, 0.35 (39%) in optB88-vdW and 0.16 (18%) in RPBE. On average rev-vdW-DF2 put the 7 from the gas 0.56 eV (77%) too low, the 5 splittings on the surface 0.29 eV (31%) too low and the 3 recombinations 0.28 eV (22%) too high. In rev-vdW-DF2, 29 differences between them of over 0.2 eV (0.87 on average) were 58% off, and 86% had the right sign. So rev-vdW-DF2 missed our pass mark (0.2 eV and 25%, with differences under 50% off and 85% right in sign). RPBE met it. Trends between faces are barely tested. No measured case had a halogen, a precursor or a large ligand, or was on Mo or a silicide.", "In all 26 whole reactions that were checked against tabulated enthalpies (of metal halides, carbonyls and RuO₄), all four methods put the way from the gaseous precursor to the film too far uphill, by a mean 1.6 to 1.9 eV a molecule (47% to 57% of the mean size). Their spread doesn't show this error, and how it's shared among the steps is unknown.", "A random 162 steps were searched again on PET-MAD alone, about three times as hard and from another seed. In rev-vdW-DF2 its top was over 0.1 eV lower (about 14% of a typical barrier) in 24, and that much higher in 11. Only 10 of the lower ones were converged saddles that lead to the products, and those were at most 0.5 eV lower.", "As a test of the program alone, VASP made r²SCAN+rVV10 single points on the same structures for 1099 steps of smaller fragments without spin. Its barriers differed from our DFT code's by a mean 0.004 eV (0.6% of their mean size), and by at most 0.03."], "outcome": "The top is a saddle that was converged on DFT's forces, with a negative curvature along its mode. DFT relaxations from its two sides gave the structures before and after it. Those could stop at 0.05 eV/Å, so either may be a shelf and no true minimum.", "top_above_the_reactants_eV": {"rev-vdW-DF2": 0.37, "r²SCAN+rVV10": 0.42, "optB88-vdW": 0.37, "RPBE": 0.47, "range": "0.10 eV, 25% of their mean size (0.05 eV without RPBE)"}, "reaction_energy_eV": {"rev-vdW-DF2": -0.52, "r²SCAN+rVV10": -0.55, "optB88-vdW": -0.53, "RPBE": -0.6, "range": "0.08 eV, 15% of their mean size (0.03 eV without RPBE)", "signs": "agree"}, "rates": {"about": "By transition-state theory, at kT/h over the highest in free energy of the top and the two sides, with no tunnelling, diffusion or count of equivalent paths. Where two fragments meet, a constant is per site, and is to be multiplied by both coverages. The adsorbate's atoms vibrate harmonically on a rigid slab, with imaginary modes and those under 50 cm⁻¹ raised to that, which understates the entropy of what is loosely bound.", "°C": [200, 300, 400], "forward": {"rev-vdW-DF2_zero_point_change_to_the_top_eV": -0.03, "rev-vdW-DF2_prefactor_over_the_top_at_300_°C_per_s": "1.9e+12", "log10_rate_constant_per_s": {"rev-vdW-DF2": [8.7, 9.3, 9.8], "r²SCAN+rVV10": [8.2, 8.9, 9.4], "optB88-vdW": [8.7, 9.3, 9.8], "RPBE": [7.6, 8.5, 9.0], "range": [1.1, 0.8, 0.8], "range_without_RPBE": [0.5, 0.4, 0.4]}}, "backward": {"rev-vdW-DF2_zero_point_change_to_the_top_eV": -0.02, "rev-vdW-DF2_prefactor_over_the_top_at_300_°C_per_s": "2.1e+12", "log10_rate_constant_per_s": {"rev-vdW-DF2": [3.1, 4.8, 5.9], "r²SCAN+rVV10": [2.2, 4.0, 5.2], "optB88-vdW": [2.9, 4.6, 5.7], "RPBE": [1.2, 3.2, 4.5], "range": [1.9, 1.6, 1.4], "range_without_RPBE": [0.9, 0.8, 0.7]}}}, "in_rev-vdW-DF2": {"apart": {"Al(C2H5)Cl*": "Al to 2 Al; Cl to 1 Al", "AlCl*": "Al to 4 Al", "C2H5*": "C to 1 Al"}, "along_the_path": {"before": {"eV_against_the_top_on_the_structures_mesh": -0.09, "parting_Al1–C2_Å": 2.26, "bonded": "Al to 4 Al; C to 1 Al"}, "top": {"eV_against_the_top_on_the_structures_mesh": 0.0, "parting_Al1–C2_Å": 3.03, "bonded": "Al to 2 Al; C to 1 Al"}, "after": {"eV_against_the_top_on_the_structures_mesh": -0.82, "parting_Al1–C2_Å": 4.56, "bonded": "Al to 4 Al; C to 1 Al"}}, "at_the_top": {"bonds_to_the_slab_Å": {"Al1–Al(s)": [2.57, 2.58], "C2–Al(s)": [2.04]}, "own_bonds_Å": {"C2–H3": 1.11, "C2–H4": 1.11, "C2–C5": 1.53, "C5–H6": 1.11, "C5–H7": 1.1, "C5–H8": 1.1, "Al1–Cl9": 2.13}, "bader_charge_e": -1.11, "bader_charges_e": {"Al1": 0.45, "C2": -0.66, "H3": -0.03, "H4": -0.03, "C5": 0.02, "H6": -0.06, "H7": 0.01, "H8": -0.01, "Cl9": -0.81}, "work_function_eV": {"clean": 4.22, "with_it": 4.73}, "largest_move_of_a_slab_atom_Å": 0.22, "wavenumbers_cm-1": "37i 47 51 70 84 141 168 182 218 229 417 507 542 860 923 985 1145 1178 1348 1372 1405 1431 2816 2833 2913 2942 2977", "structure_Å": "Al1 0.00 0.00 2.03; C2 3.03 -0.06 2.21; H3 2.31 -0.65 2.81; H4 3.94 -0.69 2.22; C5 3.32 1.26 2.92; H6 4.17 1.80 2.46; H7 3.59 1.11 3.98; H8 2.46 1.95 2.89; Cl9 -0.05 -0.13 4.16; Al(s) -1.34 -0.87 0.02; Al(s) 0.28 1.65 0.08; Al(s) 2.64 0.02 0.21"}}, "run_times": ["a search for a fragment's poses with the learned potential PET-MAD (93 atoms): 625 s on 16 vCPUs (AMD EPYC).", "a search for a step's saddles with the learned potential PET-MAD (93 atoms): 1,102 s on 16 vCPUs (Intel Xeon).", "rev-vdW-DF2 search for a saddle and its ends in our DFT code, with the learned potential PET-MAD choosing the steps (93 atoms): 527 s on 16 vCPUs (Intel Xeon).", "rev-vdW-DF2 relaxation of a slab in our DFT code (84 atoms): 53 s on 16 vCPUs (Intel Xeon).", "rev-vdW-DF2 single point on a slab in our DFT code, with a search for lower electronic states, 3 runs (84 to 93 atoms): 25 to 516 s each on 16 vCPUs (AMD EPYC, Intel Xeon).", "r²SCAN+rVV10 single point on a slab in our DFT code, with a search for lower electronic states, 2 runs (84 to 93 atoms): 129 to 214 s each on 16 vCPUs (AMD EPYC, Intel Xeon).", "optB88-vdW single point on a slab in our DFT code, with a search for lower electronic states, 2 runs (84 to 93 atoms): 37 to 86 s each on 16 vCPUs (AMD EPYC, Intel Xeon).", "RPBE single point on a slab in our DFT code, with a search for lower electronic states, 2 runs (84 to 93 atoms): 34 to 58 s each on 16 vCPUs (AMD EPYC, Intel Xeon).", "searches for saddles and their ends with a learned potential, and not DFT (93 atoms): 10 s on one shared H100.", "rev-vdW-DF2 force constants of an adsorbate by finite differences in our DFT code, 2 runs (93 atoms): 396 to 585 s each on 16 vCPUs (AMD EPYC, Intel Xeon)."]}